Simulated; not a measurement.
{"formula": "Sr2NiRhSn4", "space_group": "Amm2", "property": "relaxed structure and formation energy", "method": {"name": "r²SCAN", "program": "dft", "known_error": "On alloys and other crystals with few anions or none in our tests, it missed measured formation enthalpies by 0.05 eV per atom and volumes by 1.5% on average. Its competing phases and elements may have used any of our builds. Put on one zero, their energies agreed within 0.13 meV per atom in nine of ten, but about one magnetic run in fifty ended in another state."}, "notes": ["A learned potential took the relaxation's first steps, and DFT finished it. No distortion of lower symmetry was looked for, except any that an order of spins or orbitals brings, so the crystal may be unstable against one.", "The values with spin–orbit coupling rest on a further run, with no atom moved. All the others leave it out.", "The hull is built from a list of measured and predicted phases of these elements, in the same method. Most of those were relaxed by a learned potential and then loosely by DFT, which in a few left the potential's cell as it was.", "In our tests the cohesive energies of 22 transition metals missed by 0.4 eV per atom on average, and a compound carries its elements' errors in proportion.", "The states at the Fermi level are averaged over about 0.1 eV.", "A label such as Sr1 counts that element's sites, in the structure's order.", "Our list of phases has no other structure of this formula, so none was compared.", "r²SCAN puts grey tin, the reference for Sn, about 0.1 eV per atom too far below white tin, the metal (against the real difference in Mehl et al., arXiv:2010.07168). So a metal's formation energy can be about 0.1 eV too high for each Sn atom, as our fit to measured intermetallics also finds, with a wide scatter. That changes its energy above the hull only where elemental Sn is a competing phase."], "structure": {"cell": {"a": 7.552, "b": 4.302, "c": 11.921}, "sites": [["Sr", "2a", 0, 0, 0], ["Sr", "2b", 0.5, 0, 0.1116], ["Ni", "2a", 0, 0, 0.2714], ["Rh", "2b", 0.5, 0, 0.8401], ["Sn", "4c", 0.1955, 0, 0.7142], ["Sn", "4c", 0.2962, 0, 0.3946]], "relaxed_in": "r²SCAN", "before_relaxation": {"source": "a calculated one from the Open Quantum Materials Database", "space_group": "Amm2", "cell": {"a": 7.604, "b": 4.364, "c": 11.839}, "sites": [["Sr", "2a", 0, 0, 0], ["Sr", "2b", 0.5, 0, 0.1167], ["Ni", "2a", 0, 0, 0.2721], ["Rh", "2b", 0.5, 0, 0.844], ["Sn", "4c", 0.1964, 0, 0.7136], ["Sn", "4c", 0.2962, 0, 0.4004]]}}, "values": {"formation_energy_eV_per_atom": -0.586, "energy_above_hull_meV_per_atom": 15, "cohesive_energy_eV_per_atom": 3.93, "band_gap_eV": 0.0, "states_at_fermi_level_per_eV_per_atom": 0.4, "unenhanced_sommerfeld_coefficient_mJ_per_K2_per_mol_of_atoms": 0.94, "density_g_per_cm3": 6.96, "volume_Å3_per_atom": 24.21, "magnetic_order": "none", "formation_energy_with_spin_orbit_eV_per_atom": -0.585, "band_gap_with_spin_orbit_eV": 0.0, "states_at_fermi_level_with_spin_orbit_per_eV_per_atom": 0.4, "dimensions_of_bonding": 3, "is_polar": true, "nearest_neighbours_Å": {"Ni–Sn": 2.68, "Rh–Sn": 2.72, "Sr–Ni": 3.23, "Sr–Rh": 3.24}, "neighbours": {"Sr1": "3 Ni (1 at 3.23 and 2 at 3.47 Å), 10 Sn (4 at 3.35, 4 at 3.65 and 2 at 3.71 Å) and 2 Sr at 4.00 Å", "Sr2": "3 Rh (1 at 3.24 and 2 at 3.47 Å), 10 Sn (4 at 3.38, 4 at 3.70 and 2 at 3.71 Å) and 2 Sr at 4.00 Å", "Ni": "6 Sn (2 at 2.68 and 4 at 2.70 Å) and 3 Sr (1 at 3.23 and 2 at 3.47 Å)", "Rh": "6 Sn (4 at 2.72 and 2 at 2.75 Å) and 3 Sr (1 at 3.24 and 2 at 3.47 Å)", "Sn1": "2 Ni at 2.70 Å, 1 Rh at 2.75 Å, 3 Sn (1 at 2.95 and 2 at 3.14 Å) and 5 Sr (2 at 3.38, 2 at 3.65 and 1 at 3.71 Å)", "Sn2": "1 Ni at 2.68 Å, 2 Rh at 2.72 Å, 3 Sn (1 at 3.08 and 2 at 3.14 Å) and 5 Sr (2 at 3.35, 2 at 3.70 and 1 at 3.71 Å)"}, "lowest_mixture_of_other_formulas": [{"formula": "SrNiSn2", "space_group": "Cmcm", "share_of_atoms": 0.5, "formation_energy_eV_per_atom": -0.519, "structure_is_from": "the Materials Project"}, {"formula": "SrRhSn2", "space_group": "Cmcm", "share_of_atoms": 0.5, "formation_energy_eV_per_atom": -0.685, "structure_is_by_analogy": true}], "energy_above_that_mixture_meV_per_atom": 15}, "notes_on_the_results": {"notes": ["The formation energy is relative to fcc Sr (ferromagnetic in r²SCAN, unlike the real metal; the moments lower that metal by about 8 meV per Sr atom), ferromagnetic fcc Ni, fcc Rh and grey Sn.", "No lower state came from starting with parallel or opposed spins."]}, "run_times": {"relaxation_and_ground_state": ["The learned potential PET-OMat, first guess at the structure, which DFT may not use (8 atoms): 9 s on 4 vCPUs (Intel Xeon).", "r²SCAN single point, 6 runs (8 atoms): from 13 s (162 k-points, light settings) to 36 s (540 k-points) on 4 vCPUs (AMD EPYC), summing to 2.2 min.", "r²SCAN single point, 4 runs (16 atoms, 96 k-points, spin-polarised, light settings): 22 to 35 s each on 16 vCPUs (AMD EPYC), summing to 1.9 min.", "r²SCAN relaxation, 2 runs (8 atoms, 5 steps): 12 s (240 k-points) and 22 s (540 k-points) on 16 vCPUs (AMD EPYC).", "r²SCAN single point with band energies (8 atoms, 240 k-points, bands at 208 k-points): 19 s on 16 vCPUs (AMD EPYC).", "r²SCAN single point with density of states (8 atoms, 96 k-points, 768-point k-mesh for the density of states): 32 s on 4 vCPUs (AMD EPYC).", "r²SCAN+SOC single point with density of states (8 atoms, 96 k-points, 768-point k-mesh for the density of states): 34 s on 16 vCPUs (AMD EPYC).", "Together these used 65 vCPU-minutes."]}}